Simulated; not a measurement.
{"conductor": "Al3Sc (L12)", "boundary": "Σ3 (112)[1-10] symmetric tilt boundary", "disorientation_deg": 60.0, "guest": "Cu in place of Al", "series": ["The resistance that guests add to the Σ3 (112)[1-10] symmetric tilt boundary of Al3Sc (L12)", "The resistance that Cu adds to conductors' grain boundaries"], "method": "Landauer transmission at zero bias between two semi-infinite perfect crystals, from plane-wave PAW DFT in our DFT code, in r²SCAN, PBEsol and LAK (the meta-GGA of Lebeda, Aschebrock and Kümmel), all on one structure. The junction's potential comes from a slab of 236 atoms, with about 15 Å or more of each crystal, k-points that span 38 Å or more, a Gaussian smearing of 0.1 eV and no search for lower electronic states. Each crystal's potential comes from a bulk run of its own. The plane waves fade out smoothly around 450 eV in r²SCAN, 360 eV in PBEsol and 570 eV in LAK. The conductance per area, G, is averaged over the electrons' energies at 300 K, with the atoms at rest, and is summed over 460 inequivalent k-points in r²SCAN, which the program refined. With G₁ and G₂ the perfect crystals' ballistic conductances, the specific resistance is 1/G − (1/G₁ + 1/G₂)/2, a formula that takes the arriving electrons' directions to be randomised. 1 fΩ m² is 10⁻¹⁵ Ω m². Those sizes and methods are of the cell with 1.22 guests per nm². The clean boundary has the same cutoffs, in its own repeat.", "structure_found_by": "The clean boundary is flat, ordered and at 0 K. 9,263 trials on interatomic potentials, ranked by the learned potential PET-MAD, proposed its forms, at the crystal's own composition. r²SCAN relaxed the best in a periodic bicrystal, whose boundaries are about 13 Å apart, and this is the lowest that ended soundly, or the simplest that ties with it. It was then set between two perfect crystals at r²SCAN's lattice, which were held at the offset of that bicrystal's grains, and r²SCAN relaxed the 19 Å between them again, in a slab with about 7 Å or more of each. At 0.61 guests per nm², a learned potential proposed the guest's sites, r²SCAN relaxed 9 of them, and the lowest sound one was taken. Each denser cell starts from that site in a smaller repeat, with no new search, so it needn't be the lowest form at its coverage, and whether it would form wasn't calculated. Every cell was relaxed as a bicrystal with guests at one of its two boundaries, whose grains could part and slide, and then between perfect crystals as the clean one was. The guests are an ordered array, and not a random one. The dilute guest had no moment over 0.1 μB, so no cell has spin.", "tests": "On 15 ordered grain boundaries in 11 conductors, 25 Å of each crystal in the slab changed the resistance by at most 0.5%. Relaxing a region about 10 Å thicker around each of those boundaries changed its resistance by at most 2%. As a second code, SIESTA with TBtrans repeated 200 of our smaller ordered boundaries in PBEsol, on the same structures and by the same formula. Of those, 95 had a guest, and 183 were drawn at random. It gave no result on 2 more. Our DFT code's whole resistance differed from SIESTA's by a median 1.3%, and by at most 20%. In seven null tests, in which the guest was the host's own atom in a shaken supercell, the resistance came within 1.5% of the clean boundary's, and our margin for a real change is twice that. Without the refined run, what the guests add in the main method moved by a median 0.2% of the clean boundary's resistance, and by at most 3%, in 51 cells of 19 cases. A null test at copper's coherent twin was then 3.6% off, so without that run the margin is 7% at a boundary that reflects under a tenth.", "lab_check": "We found no usable measurement of what a known amount of an impurity adds to a boundary's resistance. On elemental metals' clean boundaries this method missed its lab check, as in earlier studies, since real polycrystals resisted up to several times as much.", "the_dilute_site": {"about": "In r²SCAN, PBEsol and RPBE, on r²SCAN's structures, scaled to each method's lattice, at a fixed length and at 0 K. A negative energy favours the boundary over the guest's lowest such site in the bulk. In 20 tests, twice the area moved such an energy by about 0.04 eV on average (3 to 6% of the mean size), and by 0.2 eV at most. The lab check above isn't of these energies.", "sort": "in place of Al", "distance_from_the_boundary's_plane_A": 1.91, "segregation_energy_eV": {"r²SCAN": -0.03, "PBEsol": -0.05, "RPBE": 0.02}}, "by_coverage": [{"guests_per_nm2": 0.61, "guests'_spacing_along_their_rows_and_between_those_A": [13.6, 12.1], "doubts": ["Some of these results are doubtful; see the notes after them."], "results": {"r²SCAN": {"specific_resistance_fOhm_m2": 1.87, "conductance_per_fOhm_m2": 0.2742, "perfect_crystal's_ballistic_conductance_per_fOhm_m2": 0.562, "percent_of_channels_reflected": 51.2, "program's_estimate_of_the_k_sum's_error_in_the_conductance_percent": 0.6}, "PBEsol": {"specific_resistance_fOhm_m2": 1.83, "conductance_per_fOhm_m2": 0.2775, "perfect_crystal's_ballistic_conductance_per_fOhm_m2": 0.564, "percent_of_channels_reflected": 50.8, "program's_estimate_of_the_k_sum's_error_in_the_conductance_percent": 0.7}, "LAK": {"specific_resistance_fOhm_m2": 1.87, "conductance_per_fOhm_m2": 0.274, "perfect_crystal's_ballistic_conductance_per_fOhm_m2": 0.561, "percent_of_channels_reflected": 51.2, "program's_estimate_of_the_k_sum's_error_in_the_conductance_percent": 0.7}}, "clean_boundary's_specific_resistance_fOhm_m2": {"r²SCAN": 1.78, "PBEsol": 1.74, "LAK": 1.77}, "added_resistance_fOhm_m2": {"r²SCAN": 0.09, "PBEsol": 0.1, "LAK": 0.09}, "added_as_percent_of_the_clean": {"r²SCAN": 5, "PBEsol": 6, "LAK": 5}, "agreement": "All 3 methods with a value have it raise the resistance, by 5% to 6%.", "in_r²SCAN": {"guest's_neighbours_within_1.25_times_its_shortest_bonds_A": {"Al": [2.57, 2.57, 2.72, 2.72, 2.78, 2.78, 2.79, 2.79], "Sc": [2.79, 2.95, 2.95]}, "widening_over_the_clean_boundary_A": -0.03, "grains'_slide_from_the_start_A": 0.03, "largest_change_in_a_distance_under_3.5_A_from_the_start_A": 0.02, "guest's_Bader_charge_e": -1.19}, "notes_on_the_results": {"doubts": ["In r²SCAN and PBEsol and LAK this cell or the clean one lacks the second, refined self-consistent run, so their difference is less sure.", "In the transmission's longer slab r²SCAN leaves a force of 0.10 eV/Å on a relaxed atom."]}}, {"guests_per_nm2": 1.22, "guests'_spacing_along_their_rows_and_between_those_A": [7.1, 11.6], "doubts": ["Some of these results are doubtful; see the notes after them."], "results": {"r²SCAN": {"specific_resistance_fOhm_m2": 1.98, "conductance_per_fOhm_m2": 0.2661, "perfect_crystal's_ballistic_conductance_per_fOhm_m2": 0.562, "percent_of_channels_reflected": 52.6, "program's_estimate_of_the_k_sum's_error_in_the_conductance_percent": 0.7}, "PBEsol": {"specific_resistance_fOhm_m2": 1.93, "conductance_per_fOhm_m2": 0.2699, "perfect_crystal's_ballistic_conductance_per_fOhm_m2": 0.564, "percent_of_channels_reflected": 52.2, "program's_estimate_of_the_k_sum's_error_in_the_conductance_percent": 0.6}, "LAK": {"specific_resistance_fOhm_m2": 1.98, "conductance_per_fOhm_m2": 0.2653, "perfect_crystal's_ballistic_conductance_per_fOhm_m2": 0.561, "percent_of_channels_reflected": 52.7, "program's_estimate_of_the_k_sum's_error_in_the_conductance_percent": 0.7}}, "clean_boundary's_specific_resistance_fOhm_m2": {"r²SCAN": 1.78, "PBEsol": 1.74, "LAK": 1.77}, "added_resistance_fOhm_m2": {"r²SCAN": 0.2, "PBEsol": 0.2, "LAK": 0.21}, "added_as_percent_of_the_clean": {"r²SCAN": 11, "PBEsol": 11, "LAK": 12}, "agreement": "All 3 methods with a value have it raise the resistance, by 11% to 12%.", "in_r²SCAN": {"guest's_neighbours_within_1.25_times_its_shortest_bonds_A": {"Al": [2.56, 2.56, 2.72, 2.72, 2.78, 2.78, 2.82, 2.82], "Sc": [2.79, 2.94, 2.94]}, "widening_over_the_clean_boundary_A": -0.06, "grains'_slide_from_the_start_A": 0.08, "largest_change_in_a_distance_under_3.5_A_from_the_start_A": 0.1, "guest's_Bader_charge_e": -1.19}, "notes_on_the_results": {"doubts": ["In r²SCAN and PBEsol and LAK this cell or the clean one lacks the second, refined self-consistent run, so their difference is less sure.", "In the transmission's longer slab r²SCAN leaves a force of 0.10 eV/Å on a relaxed atom."]}}], "the_boundary": {"about": "In r²SCAN, for the clean boundary in the periodic bicrystal. A bond joins unlike atoms within 3.61 Å. An atom is disturbed if its neighbours lie, as a root mean square, over a tenth of the shortest bond from their places in either grain.", "lattice_constants_A": [4.087, 4.087, 4.087], "energy_J_m2": 0.94, "excess_volume_A3_per_A2": 0.29, "repeat's_area_A2": 81.8, "the_boundary's_plane_is": "no mirror or glide plane", "disturbed_atoms_per_nm2": 31.8, "net_bonds_missing_per_nm2": 4.9, "shortest_distances_A": {"bicrystal": {"Al–Al": 2.67, "Al–Sc": 2.76, "Sc–Sc": 3.05}, "bulk": {"Al–Al": 2.89, "Al–Sc": 2.89, "Sc–Sc": 4.09}}}, "structure_at_1.22_guests_per_nm2": {"guest's_place_among_the_atoms_between_counted_from_0": 38, "repeat_in_the_plane_A": [[11.5587, 0.0, 0.0], [0.0, 7.0782, 0.0]], "lower_crystal": {"fills_the_heights_below_A": 3.115, "vectors_A": [[5.7793, 0.0, 0.0], [0.0, 7.0782, 0.0], [-2.8897, 2.3594, 1.6684]], "atoms_A": [["Sc", 5.78, 2.249, 6.035], ["Al", 4.335, 2.249, 8.537], ["Al", 7.224, 2.249, 8.537], ["Al", 5.78, 4.609, 7.703]]}, "atoms_between_A": [["Al", 1.451, 2.254, 3.529], ["Al", 4.33, 2.254, 3.532], ["Al", 7.23, 2.254, 3.532], ["Al", 10.108, 2.254, 3.529], ["Al", 0.0, 6.956, 4.375], ["Al", 5.78, 6.954, 4.374], ["Sc", 8.669, 6.963, 4.362], ["Sc", 2.89, 6.963, 4.362], ["Al", 10.116, 4.611, 5.216], ["Al", 1.443, 4.611, 5.216], ["Al", 4.336, 4.604, 5.216], ["Al", 7.223, 4.604, 5.216], ["Al", 8.665, 2.249, 6.027], ["Al", 2.895, 2.249, 6.027], ["Sc", 5.78, 2.233, 6.029], ["Sc", 0.0, 2.247, 6.014], ["Al", 10.118, 6.945, 6.869], ["Al", 1.441, 6.945, 6.869], ["Al", 4.328, 6.945, 6.876], ["Al", 7.231, 6.945, 6.876], ["Al", 5.78, 4.581, 7.727], ["Al", 0.0, 4.61, 7.741], ["Sc", 2.903, 4.595, 7.78], ["Sc", 8.656, 4.595, 7.78], ["Al", 10.122, 2.233, 8.465], ["Al", 1.438, 2.233, 8.465], ["Al", 7.177, 2.231, 8.542], ["Al", 4.383, 2.231, 8.542], ["Sc", 5.78, 6.908, 9.335], ["Al", 8.648, 6.943, 9.375], ["Al", 2.911, 6.943, 9.375], ["Sc", 0.0, 6.981, 9.389], ["Al", 10.054, 4.707, 10.38], ["Al", 1.505, 4.707, 10.38], ["Al", 7.164, 4.591, 10.546], ["Al", 4.396, 4.59, 10.546], ["Sc", 8.718, 2.268, 10.816], ["Sc", 2.842, 2.268, 10.816], ["Cu", 5.78, 2.156, 10.878], ["Al", 0.0, 2.358, 10.915], ["Al", 4.356, -0.024, 11.861], ["Al", 7.203, -0.024, 11.861], ["Al", 1.555, -0.027, 11.889], ["Al", 10.005, -0.027, 11.889], ["Sc", 0.0, 4.871, 12.918], ["Al", 7.124, 2.568, 13.015], ["Al", 4.435, 2.568, 13.015], ["Al", 10.073, 2.417, 13.176], ["Al", 1.486, 2.417, 13.175], ["Al", 5.78, 5.066, 13.603], ["Sc", 8.602, 4.924, 13.612], ["Sc", 2.957, 4.924, 13.612], ["Al", 10.171, 0.111, 14.591], ["Al", 1.388, 0.111, 14.591], ["Al", 4.373, 0.225, 14.602], ["Al", 7.186, 0.225, 14.602], ["Al", 2.914, 2.574, 15.47], ["Al", 8.646, 2.574, 15.47], ["Sc", 5.78, 2.604, 15.492], ["Sc", 0.0, 2.528, 15.526], ["Al", 10.134, 4.922, 16.161], ["Al", 1.425, 4.922, 16.161], ["Al", 4.341, 4.958, 16.212], ["Al", 7.219, 4.958, 16.212], ["Al", 5.78, 0.187, 17.091], ["Sc", 2.89, 0.185, 17.107], ["Sc", 8.67, 0.185, 17.107], ["Al", 0.0, 0.159, 17.097], ["Al", 4.336, 2.549, 17.947], ["Al", 7.223, 2.549, 17.947], ["Al", 10.106, 2.542, 17.946], ["Al", 1.453, 2.542, 17.946], ["Sc", 0.0, 4.901, 18.733], ["Al", 2.888, 4.905, 18.748], ["Al", 8.671, 4.905, 18.748], ["Sc", 5.78, 4.913, 18.746], ["Al", 4.337, 0.182, 19.606], ["Al", 1.445, 0.176, 19.606], ["Al", 10.114, 0.176, 19.606], ["Al", 7.222, 0.182, 19.606], ["Al", 5.78, 2.552, 20.446], ["Al", 0.0, 2.549, 20.443], ["Sc", 8.669, 2.546, 20.434], ["Sc", 2.89, 2.546, 20.434], ["Al", 7.23, 4.913, 21.268], ["Al", 4.329, 4.913, 21.268], ["Al", 1.448, 4.911, 21.267], ["Al", 10.111, 4.911, 21.267], ["Al", 8.669, 0.191, 22.108], ["Al", 2.89, 0.191, 22.108], ["Sc", 0.0, 0.19, 22.105], ["Sc", 5.78, 0.192, 22.105]], "upper_crystal": {"fills_the_heights_above_A": 22.53, "vectors_A": [[-5.7793, 0.0, 0.0], [0.0, -7.0782, 0.0], [2.8897, -2.3594, 1.6684]], "atoms_A": [["Sc", 5.78, 4.918, 18.776], ["Al", 7.224, 4.918, 21.278], ["Al", 4.335, 4.918, 21.278], ["Al", 5.78, 2.559, 20.444]]}}, "notes_on_the_results": {"doubts": ["In r²SCAN the guest hardly binds to this boundary, if at all, so it wouldn't gather there. Its site lies 1.9 Å from the plane."]}, "run_times": ["r²SCAN relaxation between two leads, in our DFT code (156 atoms): 12 s on one H200.", "r²SCAN relaxation of a bicrystal and its third vector, in our DFT code, 2 runs (120 to 240 atoms): 11 to 24 s each on one H100.", "r²SCAN relaxation of a bicrystal and its third vector, in our DFT code, 2 runs (120 to 240 atoms): 41 to 144 s each on 32 vCPUs (AMD EPYC 9755, Intel Xeon).", "r²SCAN relaxation between two leads, in our DFT code, 2 runs (156 to 312 atoms): 13 to 16 s each on one H100.", "r²SCAN transmission in our DFT code, 3 runs (236 to 472 atoms): 149 to 1,205 s each on one H100.", "PBEsol transmission in our DFT code, 3 runs (236 to 472 atoms): 117 to 344 s each on one H100.", "LAK transmission in our DFT code, 2 runs (236 to 472 atoms): 313 to 2,206 s each on one H100.", "LAK transmission in our DFT code (236 atoms): 2,764 s on 32 vCPUs (AMD EPYC)."]}